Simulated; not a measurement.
{"formula": "Ni2RhCu2", "space_group": "C2/m", "property": "magnetocrystalline anisotropy and orbital moments", "method": {"name": "r²SCAN with spin–orbit coupling, in the projected form, by second variation, summed by tetrahedra, without the spins' canting", "program": "dft", "known_error": "On 20 ferromagnetic metals in our tests, given their measured structures and orders, it had the measured easy direction for 16 and the anisotropy constant within a factor of two for 10, but another order can reverse its sign. r²SCAN has no unique form for spins that can tilt. On 60 random magnets with small cells, in the DFT code but with smearing, older PAW data and coarser k-meshes, the spin–orbit part in its multicollinear form, which we trust less, differed from the projected form's by a median of 21%, and had the other sign for 6."}, "notes": ["The anisotropy field is 2K/M, the magnetic hardness is √(K/μ₀M²), and the bound on the energy product is for a coercivity as large as that field.", "The anisotropy is for 0 K, and includes the dipolar energy. We haven't tested the orbital moments against measurements.", "The remaining notes are on the crystal's structure and ground state.", "r²SCAN can give a metal moments that are too large, or that the real one lacks, and can choose the wrong order."], "values": {"anisotropy_constant_MJ_per_m3": 0.94, "anisotropy_energy_meV_per_magnetic_atom": 0.11, "easy_axis": "[1 0 0.30]", "hard_axis": "[0.41 0 1]", "direction_is_clear_of_the_k_point_error": true, "anisotropy_field_T": 5.8, "magnetic_hardness_parameter": 2.68, "bound_on_the_energy_product_kJ_per_m3": 33, "spin_magnetisation_T": 0.41, "orbital_moments_μB": {"spins along [1 0 0.30]": {"Ni": 0.062, "Rh": 0.061}, "spins along b": {"Ni": 0.051, "Rh": 0.064}}}, "structure": {"cell": {"a": 8.069, "b": 3.573, "c": 5.717, "beta": 135.07}, "sites": [["Ni", "4i", 0.397, 0, 0.1986], ["Rh", "2a", 0, 0, 0], ["Cu", "4i", 0.1952, 0, 0.5967]], "relaxed_in": "r²SCAN", "starting_structure": "a calculated one from the Alexandria database"}, "ground_state": {"method": "r²SCAN", "program": "dft", "energy_above_hull_meV_per_atom": 62, "magnetic_order": "ferromagnetic"}, "notes_on_the_results": {"notes": ["Spin–orbit coupling is added to the collinear state by second variation. In r²SCAN the spin moments within atomic spheres are Ni 0.73, Rh 0.60, Cu 0.06 μB. The magnetic atoms are taken to be those of Ni and Rh.", "The easiest direction is [1 0 0.30]. Spins along b cost 0.114 meV per magnetic atom more, and along [0.41 0 1], the hardest, 0.201. The barrier between the first two is K = 0.94 MJ/m³, to within about 0.07 from the k-points and how they are summed.", "In meV per magnetic atom, the energy along b less that along [1 0 0.30] is made of +0.111 from spin–orbit coupling in second variation with smearing, +0.003 from removing the smearing and +0.000 from the dipolar fields between the atoms (without a sample's shape). Half the change in each element's spin–orbit energy is Ni −0.020, Rh +0.160, Cu −0.023. That splits what two elements cause together equally between them, and would add up to the first part if second order were exact.", "Orbital moments are means over a site's atoms, projected on orthogonalised (Löwdin) atomic orbitals, in second variation, and positive where parallel to the atom's spin.", "The dipolar part is summed over the spin density of the run without spin–orbit coupling. It leaves out each atom's field on itself, taking an atom to be all the points that lie nearest to it.", "In its projected form, r²SCAN sees the spin density only along the direction that is being tested, so a tilt of the spins away from that direction has no exchange field. Symmetry lets the spins cant when they lie along some of these directions. The projected form leaves out the energy of that canting, which can exceed the whole anisotropy, and reverse its sign.", "The finest k-mesh has 6,912 points. The directions' energies are summed on it by tetrahedra, which have no smearing but converge more slowly with the k-mesh. The density, the spin and orbital moments and the elements' shares have a Gaussian smearing of 0.1 eV. The PAW data and the cutoff, of 528 eV, are the defaults of the DFT code."]}, "run_times": {"this_property": ["r²SCAN single point (5 atoms, 864 k-points, spin-polarised): 36 s on 4 vCPUs (Intel Xeon).", "NumPy and SciPy, dipolar sum over the spin density: 2 s on 4 vCPUs (Intel Xeon).", "r²SCAN single point with force-theorem magnetic anisotropy, continued from the converged state (5 atoms, 864 k-points, 6,912-point k-mesh for the non-self-consistent bands, spin-polarised): 5.0 min on 4 vCPUs (Intel Xeon).", "Together these used 23 vCPU-minutes."]}}